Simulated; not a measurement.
{"formula": "Cs4InCl5", "space_group": "I4", "property": "relaxed structure and formation energy", "method": {"name": "r²SCAN+rVV10", "program": "dft"}, "notes": ["The hull is built from a list of measured and predicted phases of these elements, in the same method. Most of those were relaxed by a learned potential and then loosely by DFT, which in a few left the potential's cell as it was.", "A label such as Cl1 counts that element's sites, in the structure's order.", "The formation energy is relative to bcc Cs, fcc In and Cl₂ molecules.", "Our list of phases has no other structure of this formula, so none was compared.", "The gap of a halide in r²SCAN+rVV10 is typically 25 to 35% too narrow, by our tests."], "caution": "Some of these results are doubtful; see the notes after them.", "values": {"formation_energy_eV_per_atom": -2.034, "energy_above_hull_meV_per_atom": 63, "cohesive_energy_eV_per_atom": 3.27, "band_gap_eV": 3.88, "gap_is_direct": false, "least_direct_gap_eV": 3.93, "density_g_per_cm3": 3.55, "volume_Å3_per_atom": 38.56, "magnetic_order": "none", "dimensions_of_bonding": 3, "is_polar": true, "nearest_neighbours_Å": {"In–Cl": 2.66, "Cs–Cl": 3.41}, "neighbours": {"Cs": "6 Cl at 3.41 to 3.48 Å [CsCl₆ octahedron, angles 70 to 109°]", "In": "5 Cl (1 at 2.66 and 4 at 3.20 Å)", "Cl1": "1 In at 2.66 Å and 4 Cs at 3.43 Å", "Cl2": "1 In at 3.20 Å and 5 Cs at 3.41 to 3.48 Å"}, "lowest_mixture_of_other_formulas": [{"formula": "CsCl", "space_group": "Pm-3m", "share_of_atoms": 0.6, "formation_energy_eV_per_atom": -2.341, "structure_is_from": "the Materials Project"}, {"formula": "Cs3InCl6", "space_group": "Pbcm", "share_of_atoms": 0.333, "formation_energy_eV_per_atom": -2.076, "structure_is_by_analogy": true}, {"formula": "In", "share_of_atoms": 0.067}], "energy_above_that_mixture_meV_per_atom": 63}, "structure": {"cell": {"a": 10.57, "c": 6.903}, "sites": [["Cs", "8c", 0.0941, 0.2912, 0], ["In", "2a", 0, 0, 0.5515], ["Cl", "2a", 0, 0, 0.1663], ["Cl", "8c", 0.0913, 0.2866, 0.5008]], "relaxed_in": "r²SCAN+rVV10", "before_relaxation": {"source": "a calculated one from the Alexandria database", "space_group": "I4", "cell": {"a": 10.964, "c": 7.051}, "sites": [["Cs", "8c", 0.0991, 0.2979, 0], ["In", "2a", 0, 0, 0.4978], ["Cl", "2a", 0, 0, 0.0991], ["Cl", "8c", 0.0948, 0.2898, 0.4994]]}}, "notes_on_the_results": {"notes": ["DFT reaches this structure both by itself and after a learned potential has taken the relaxation's first steps. No distortion of lower symmetry was looked for, except any that an order of spins or orbitals brings, so the crystal may be unstable against one.", "The crystal's relaxation moved far from the starting structure.", "The relaxed crystal is itself among the listed phases, one from Alexandria.", "No moments survive from a start with parallel spins.", "The band gap is indirect, from the zone-boundary point k = (0.5, 0.5, 0.5) to the zone-boundary point k = (0.5, 0.5, 0). The least direct gap lies at a point near k = (0.25, 0, 0.5). Here k is in the reciprocal axes of the conventional cell."], "on_the_method": {"known_error": "On compounds with a large volume per atom in our tests, it missed measured formation enthalpies by 0.06 eV per atom and volumes by 1.7% on average. Its competing phases and elements may have used any of our builds. Put on one zero, their energies agreed within 0.13 meV per atom in nine of ten, but about one magnetic run in fifty ended in another state."}}, "run_times": {"relaxation_and_ground_state": ["The learned potential PET-MAD, first guess at the structure, which DFT may not use (10 atoms): 11 s on 4 vCPUs (Intel Xeon).", "r²SCAN+rVV10 single point, 2 runs (10 atoms, 32 k-points, spin-polarised): 23 to 46 s each on 4 vCPUs (Intel Xeon).", "r²SCAN+rVV10 relaxation, 2 runs (10 atoms): 27 s (32 k-points, 7 steps) and 34 s (3×3×3 k-mesh, 5 steps) on 4 vCPUs.", "r²SCAN+rVV10 relaxation (10 atoms, 96 k-points, 2 steps): 10 s on 16 vCPUs (Intel Xeon).", "r²SCAN+rVV10 single point with band energies, 2 runs (10 atoms, 32 k-points): 6 s (bands at 37 k-points) and 9 s (bands at 49 k-points) on 16 vCPUs (AMD EPYC).", "Together these used 16 vCPU-minutes."]}}